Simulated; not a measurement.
{"formula": "Sr2Al", "space_group": "I4/mmm", "property": "Bader charges", "method": {"name": "r²SCAN, with Bader's analysis of the density", "program": "our DFT code", "known_error": "In our tests on over 100 crystals, our DFT code's and VASP's mean charges of an element differed by 0.01 e in the median, and by about 0.3 e at most, in perchlorates, where our DFT code's match a calculation with all the electrons."}, "notes": ["A Bader charge is not an oxidation state: in a salt it's usually smaller, and in an alloy it also counts how the atoms share the space.", "Our own script averages the atoms' charges, and gives any maximum of the density on a bond between two like atoms of a non-metal or metalloid to those atoms.", "Electrons between the atoms, as in an electride, count as an atom's unless the density has a maximum there."], "structure": {"cell": {"a": 4.005, "c": 14.568}, "sites": [["Sr", "4e", 0, 0, 0.3687], ["Al", "2a", 0, 0, 0]], "relaxed_in": "r²SCAN", "starting_structure": "a calculated one from the Alexandria database"}, "values": {"mean_charges_e": {"Sr": 1.07, "Al": -2.13}, "mean_basin_volumes_Å3": {"Sr": 28.8, "Al": 59.2}}, "ground_state": {"method": "r²SCAN", "program": "our DFT code", "energy_above_hull_meV_per_atom": 74, "magnetic_order": "none"}, "notes_on_the_results": {"notes": ["The remaining notes are on the crystal's structure and ground state.", "Another structure of this formula, one from Alexandria in space group C2/m, lies 53 meV per atom below the crystal."]}, "run_times": {"this_property": ["Our DFT code, r²SCAN single point with Bader charges (3 atoms, 1,728 k-points): 20 s on 4 vCPUs (Intel Xeon)."]}}